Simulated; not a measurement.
{"formula": "ZnGa3Al4", "space_group": "Imm2", "property": "Bader charges", "method": {"name": "r²SCAN, with Bader's analysis of the density", "program": "our DFT code", "known_error": "In our tests on over 100 crystals, our DFT code's and VASP's mean charges of an element differed by 0.01 e in the median, and by about 0.3 e at most, in perchlorates, where our DFT code's match a calculation with all the electrons."}, "notes": ["Sites are numbered by element in the order of the structure's list, and are given only where an element's atoms differ by 0.05 e or more.", "A Bader charge is not an oxidation state: in a salt it's usually smaller, and in an alloy it also counts how the atoms share the space.", "Our own script averages the atoms' charges, and gives any maximum of the density on a bond between two like atoms of a non-metal or metalloid to those atoms.", "Electrons between the atoms, as in an electride, count as an atom's unless the density has a maximum there."], "structure": {"cell": {"a": 5.535, "b": 8.554, "c": 5.771}, "sites": [["Zn", "2a", 0, 0, 0], ["Ga", "2b", 0, 0.5, 0.4942], ["Ga", "4d", 0, 0.2044, 0.6692], ["Al", "4c", 0.2515, 0, 0.3937], ["Al", "4d", 0, 0.2811, 0.1681]], "relaxed_in": "r²SCAN", "starting_structure": "a calculated one from the Alexandria database"}, "values": {"mean_charges_e": {"Zn": -0.69, "Ga": -0.61, "Al": 0.63}, "charges_of_unlike_sites_e": {"Ga1": -0.7, "Ga2": -0.57, "Al1": 0.54, "Al2": 0.73}, "mean_basin_volumes_Å3": {"Zn": 18.5, "Ga": 20.6, "Al": 14.1}}, "ground_state": {"method": "r²SCAN", "program": "our DFT code", "energy_above_hull_meV_per_atom": 103, "magnetic_order": "none"}, "run_times": {"this_property": ["Our DFT code, r²SCAN single point with Bader charges (8 atoms, 9×9×9 k-mesh): 51 s on 4 vCPUs (Intel Xeon)."]}}